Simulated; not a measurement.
{"formula": "Ag3VO4", "space_group": "P-43n", "property": "effective masses", "method": {"name": "r²SCAN without spin–orbit coupling or phonons, as the bare bands' conductivity masses, averaged over each edge's carriers at 300 K", "program": "The DFT code and BoltzTraP2 26.3.1"}, "notes": ["The distance to the next band is the least at one k-point, among the states within 0.1 eV of the edge.", "The remaining notes are on the crystal's structure and ground state.", "r²SCAN puts Cu's and Ag's filled d levels too high, so such a compound's gap is typically 0.8 to 1.5 eV too narrow, and can close."], "caution": "Some of these results are doubtful; see the notes after them.", "structure": {"cell": {"a": 6.101}, "sites": [["Ag", "6c", 0.25, 0.5, 0], ["V", "2a", 0, 0, 0], ["O", "8e", 0.1638, 0.1638, 0.1638]], "relaxed_in": "r²SCAN", "starting_structure": "a calculated one from the Open Quantum Materials Database"}, "values": {"electron_mass_mₑ": 1.3, "electron_density_of_states_mass_mₑ": 1.4, "effective_density_of_conduction_states_at_300_K_per_cm3": 4.1e+19, "conduction_bottom_at": "Γ", "distance_to_the_next_conduction_band_eV": 0.52, "hole_mass_mₑ": 1.7, "hole_density_of_states_mass_mₑ": 3.4, "effective_density_of_valence_states_at_300_K_per_cm3": 1.6e+20, "valence_top_at": "M", "distance_to_the_next_valence_band_eV": 0.4}, "ground_state": {"method": "r²SCAN", "program": "dft", "energy_above_hull_meV_per_atom": 33, "magnetic_order": "none"}, "notes_on_the_results": {"notes": ["The gap of these bands, 1.06 eV, is well under HSE06's with spin–orbit coupling, 2.08, so their edges may be other states than the real ones, or have other shapes.", "The remaining notes are on the crystal's structure and ground state.", "The crystal lies 33 meV per atom above another structure of this formula, a measured one (COD 4001677) in space group C2/c."], "on_the_method": {"known_error": "These bands' gap is far from HSE06's, which our tests don't cover, and a light band's mass can then be off by a factor of two or more."}}, "run_times": {"this_property": ["r²SCAN single point with band energies, 3 runs (16 atoms, 54 k-points): from 9 s (bands at 1 k-point) to 19 s (bands at 20 k-points) on 4 vCPUs (Intel Xeon), summing to 40 s.", "r²SCAN single point with band energies, 4 runs (16 atoms, 54 k-points): from 14 s (bands at 102 k-points) to 50 s (bands at 320 k-points) on 16 vCPUs (Intel Xeon), summing to 2.0 min.", "BoltzTraP2, band interpolation and Boltzmann transport (16 atoms, 4 bands, 261 irreducible k-points): 6 s on 4 vCPUs (AMD EPYC).", "Together these used 35 vCPU-minutes."]}}